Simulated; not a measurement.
{"formula": "LaAlO3", "space_group": "P-1", "property": "refractive index and optical absorption", "method": {"name": "r²SCAN by independent particles, moved to HSE06's gap, without excitons, local fields, phonons or spin–orbit coupling", "program": "dft", "known_error": "In our tests on 54 crystals with direct gaps over 1.2 eV, it missed the refractive index measured below the gap by 3% on average, while Abbe numbers were about a quarter too high, and absorption near the edge was often only half the measured."}, "notes": ["r²SCAN misplaces the f levels of La, so the transitions from or to them are unreliable.", "The onsets share the error of HSE06's gap. In our tests on 19 crystals other than halides to which it gave over 6 eV, HSE06 missed the measured gap, mostly an edge of absorption, by 0.65 eV on average, and was usually too narrow.", "The remaining notes are on the crystal's structure and ground state.", "The gap in r²SCAN is typically 20 to 30% too narrow, by our tests."], "structure": {"cell": {"a": 6.81, "b": 6.87, "c": 9.718, "alpha": 70.23, "beta": 82.98, "gamma": 77.92}, "sites": [["La", "2i", 0.0654, 0.4125, 0.3349], ["La", "2i", 0.2401, 0.2462, 0.998], ["La", "2i", 0.4091, 0.7836, 0.3589], ["Al", "2i", 0.0644, 0.0248, 0.6998], ["Al", "2i", 0.2776, 0.7695, 0.9868], ["Al", "2i", 0.4078, 0.6631, 0.7103], ["O", "2i", 0.0502, 0.7236, 0.4052], ["O", "2i", 0.118, 0.5874, 0.0678], ["O", "2i", 0.143, 0.1082, 0.2628], ["O", "2i", 0.149, 0.0092, 0.8676], ["O", "2i", 0.2624, 0.9007, 0.6046], ["O", "2i", 0.2721, 0.4584, 0.7418], ["O", "2i", 0.3939, 0.8444, 0.1077], ["O", "2i", 0.3967, 0.405, 0.4103], ["O", "2i", 0.4754, 0.6904, 0.869]], "relaxed_in": "r²SCAN", "starting_structure": "a calculated one from the Alexandria database"}, "values": {"refractive_index_at_long_wavelengths": 1.84, "electronic_permittivity": 3.37, "refractive_index_at_589_nm": 1.86, "refractive_index_at_589_nm_by_polarisation": {"at 38° from a": 1.84, "at 44° from b": 1.86, "at 29° from c": 1.88}, "birefringence_at_long_wavelengths": 0.032, "birefringence_at_589_nm": 0.032, "abbe_number": 48, "onset_of_direct_absorption_at_1_per_μm_eV": 6.18, "onset_above_band_gap_eV": 0.16, "onset_of_direct_absorption_at_10_per_μm_eV": 6.5, "direct_absorption_at_589_nm_per_μm": 0, "efficiency_of_an_ideal_solar_cell_0.5_μm_thick_by_direct_absorption_percent": 0.0}, "measured": ["Measured on LaAlO3 (phase not stated): electronic permittivity 4.", "Measured on LaAlO3 (phase not stated): refractive index 4.98 (at 299792 nm, at 1 THz).", "Measured on LaAlO3 (R-3c): refractive index 2 (at 1240 nm, spectroscopic ellipsometry)."], "ground_state": {"method": "r²SCAN", "program": "dft", "energy_above_hull_meV_per_atom": 84, "magnetic_order": "none"}, "notes_on_the_results": {"notes": ["Every transition is moved up by 1.01 eV, which makes the least direct gap 6.04 eV, as in HSE06. The band gap in HSE06 is 6.01 eV, and without phonons nothing is absorbed between the two.", "The transition across r²SCAN's least direct gap, at Γ, is weak: its Kane energy 2|p|²/m is 0.73 eV, as a mean over polarisations. The first transition at that point whose mean Kane energy is 1 eV or more lies 0.52 eV higher.", "Some polarisation reaches 1 per μm at 6.07 eV, and at 6.28 eV all of them do, a spread of 0.21 eV. The first polarisation lies at 46° from a and the last at 24° from c, 88° apart.", "Up to 13 eV, the mean ε₂, smoothed by 0.1 eV, has a peak of 5.0 at 9.7 eV.", "The remaining notes are on the crystal's structure and ground state.", "The crystal lies 84 meV per atom above another structure of this formula, a measured one (COD 1521190) in space group R-3c."]}, "run_times": {"this_property": ["HSE06 single point with band energies (30 atoms, 18 k-points, bands at 8 k-points): 29 s on 16 vCPUs (AMD EPYC).", "r²SCAN single point with independent-particle optics (30 atoms, 48 k-points, 258 bands, k·p interpolation between the k-points): 87 s on 16 vCPUs (AMD EPYC).", "r²SCAN single point with independent-particle optics (30 atoms, 48 k-points, 1 k-point for the optics, 129 empty bands): 23 s on 16 vCPUs (AMD EPYC).", "Together these used 37 vCPU-minutes."]}}